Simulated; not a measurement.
{"formula": "NiPt3", "space_group": "I4/mmm", "property": "orbital make-up of the electronic states", "method": {"name": "r²SCAN, with Löwdin's projections of the states", "program": "our DFT code", "known_error": "In our tests on 61 crystals, our DFT code and VASP agreed within 0.05 eV on a centre and 1 point on a share nine times in ten, but another choice of orbitals often changes a share by 10 to 60% of itself, and typically moves a centre by 0.1 eV, or by 0.3 for an early metal's d and 0.7 for a metal's p."}, "notes": ["Our DFT code projects the states on free atoms' orbitals, made orthogonal by Löwdin's method, and our own script averages over energy, so counts and shares are approximate.", "A shell's centre is the mean energy of the middle 80% of its filled states, over all its element's atoms, and its marks are the means around their 10% and 90% points. Its count includes its share of the bonds, so a formally empty shell has one too.", "Energies are from the Fermi level, and states are counted down to −12 eV. A shell may have gaps between its marks, so its centre is a mean and needn't be a level. Weight in a distant band can pull a mark far out, and the centre too.", "Densities of states are of both spins, and are converged to about 5%, except beside narrow peaks and in dips. Those at the Fermi level are averaged over about 0.1 eV, so beside a steep edge they take in its tail.", "The rest of the states lies in shells that aren't named, such as most elements' outer s, or in no orbital, as between the atoms. Most metals' empty p shells aren't projected on, so their neighbours' counts and shares take in part of that weight.", "These states are calculated without spin–orbit coupling, which would split Pt 5d.", "The remaining notes are on the crystal's structure and ground state.", "r²SCAN can give a metal moments that are too large, or that the real one lacks, and can choose the wrong order."], "structure": {"cell": {"a": 3.852, "c": 7.719}, "sites": [["Ni", "2a", 0, 0, 0], ["Pt", "2b", 0, 0, 0.5], ["Pt", "4d", 0, 0.5, 0.25]], "relaxed_in": "r²SCAN", "starting_structure": "a calculated one from the Alexandria database"}, "values": {"filled_shells": {"Ni 3d": {"electrons_per_atom": 8.7, "centre_eV": -2.06, "lower_mark_eV": -4.2, "upper_mark_eV": -0.6}, "Pt 5d": {"electrons_per_atom": 8.9, "centre_eV": -3.63, "lower_mark_eV": -6.2, "upper_mark_eV": -0.8}}, "states_at_the_fermi_level_per_eV_per_atom": 1.24, "mean_states_per_eV_per_atom_in_ranges_from_the_fermi_level": {"−1.5 to 0 eV": 1.39, "−0.3 to 0 eV": 1.21, "0 to 0.3 eV": 1.27, "0 to 1.5 eV": 0.62}, "shares_at_the_fermi_level_percent": {"Pt 5d": 60, "Ni 3d": 34, "the rest": 6}, "states_at_the_fermi_level_per_eV_per_atom_of_its_element": {"Ni 3d": 1.68, "Pt 5d": 0.99}}, "ground_state": {"method": "r²SCAN", "program": "our DFT code", "energy_above_hull_meV_per_atom": 40, "magnetic_order": "ferromagnetic"}, "notes_on_the_results": {"notes": ["Within 1.5 eV of the Fermi level the density of states, per eV and atom and averaged over about 0.1 eV, is highest (1.71) at −1.40 eV. Within 1.5 eV of the Fermi level it is lowest (0.25) at the upper end of that range.", "The remaining notes are on the crystal's structure and ground state.", "Another structure of this formula, one built by analogy with a form of CoPt₃, in space group R-3m, lies 36 meV per atom below the crystal."]}, "run_times": {"this_property": ["Our DFT code, r²SCAN single point with density of states (4 atoms, 10×10×10 k-mesh, 19×19×19 k-mesh for the density of states, spin-polarised): 16 s on 16 vCPUs (AMD EPYC)."]}}